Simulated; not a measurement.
{"formula": "Fe5NiIr4", "space_group": "P4/mmm", "property": "Bader charges", "method": {"name": "r²SCAN, with Bader's analysis of the density", "program": "our DFT code", "known_error": "In our tests on over 100 crystals, our DFT code's and VASP's mean charges of an element differed by 0.01 e in the median, and by about 0.3 e at most, in perchlorates, where our DFT code's match a calculation with all the electrons."}, "notes": ["Sites are numbered by element in the order of the structure's list, and are given only where an element's atoms differ by 0.05 e or more.", "A Bader charge is not an oxidation state: in a salt it's usually smaller, and in an alloy it also counts how the atoms share the space.", "Our own script averages the atoms' charges, and gives any maximum of the density on a bond between two like atoms of a non-metal or metalloid to those atoms.", "Electrons between the atoms, as in an electride, count as an atom's unless the density has a maximum there.", "The values leave out spin–orbit coupling.", "The remaining notes are on the crystal's structure and ground state.", "r²SCAN puts the magnetic metals Cr, Fe and Co too low in energy beside many of their compounds, so one that has been made can seem unstable, most of all where that element is among its competing phases.", "r²SCAN can give a metal moments that are too large, or that the real one lacks, and can choose the wrong order."], "caution": "The crystal's structure or ground state is in some doubt; see the notes after the results.", "structure": {"cell": {"a": 2.829, "c": 16.244}, "sites": [["Fe", "1a", 0, 0, 0], ["Fe", "2g", 0, 0, 0.2056], ["Fe", "2g", 0, 0, 0.4094], ["Ni", "1d", 0.5, 0.5, 0.5], ["Ir", "2h", 0.5, 0.5, 0.1031], ["Ir", "2h", 0.5, 0.5, 0.3098]], "relaxed_in": "r²SCAN", "starting_structure": "a calculated one from the Alexandria database"}, "values": {"mean_charges_e": {"Fe": 0.73, "Ni": -0.4, "Ir": -0.82}, "charges_of_unlike_sites_e": {"Fe1": 0.8, "Fe2": 0.8, "Fe3": 0.64}, "mean_basin_volumes_Å3": {"Fe": 9.6, "Ni": 12.3, "Ir": 17.4}}, "ground_state": {"method": "r²SCAN", "program": "our DFT code", "energy_above_hull_meV_per_atom": 32, "magnetic_order": "antiferromagnetic"}, "notes_on_the_results": {"notes": ["The remaining notes are on the crystal's structure and ground state.", "In its magnetic order, a distortion strains the crystal by up to 0.7%, which is averaged out in the structure that is given."]}, "run_times": {"this_property": ["Our DFT code, r²SCAN single point with Bader charges (20 atoms, 364 k-points, spin-polarised): 2.5 min on 16 vCPUs (Intel Xeon)."]}}